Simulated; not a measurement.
{"formula": "MgRh8", "space_group": "I4/mmm", "property": "optical response and colour of a metal", "method": {"name": "r²SCAN", "program": "dft", "known_error": "In our tests on 21 metals, its reflectance near 633 nm missed the measured one by 4 percentage points in the median, but by 19 to 28 in copper, TiN and AuAl₂, and in an earlier test by 38 in VN."}, "notes": ["The spectrum is that of independent particles, without local fields or spin–orbit coupling. The free electrons' damping isn't calculated, but taken as 0.1 eV. The transitions between bands are smeared by 0.1 eV, and their lifetimes, which would smooth peaks and dips, are left out.", "A reflectance is a flat surface's at normal incidence, and the colour is that of its mirror reflection in daylight. They and ε are means over polarisations. The film is free-standing and has that mean ε, and the sunlight is AM1.5G. The sphere is far smaller than the wavelength, and a value for a range is a mean over photon energy.", "These are the figures of the magnetic order that is given, and can change much with that order. The plasma energy and colour can be far off if the moments are false.", "The lowest plasmon is taken as the first energy at which ε₁ rises through zero with an ε₂ under 2, or under 5 if that zero is sharp. The strongest peak of energy loss can lie far higher. Over 8 eV ε₁ often grazes zero, so the plasmon can be many eV wide, and another zero could have counted. Its energy hasn't been tested against measurement."], "caution": "The crystal's structure or ground state is in some doubt; see the notes after the results.", "values": {"unscreened_plasma_energy_of_free_electrons_eV": 4.46, "least_unscreened_plasma_energy_over_polarisations_eV": 4.34, "polarisation_of_plasmon_and_onset": "none, as they are those of the mean ε", "lowest_plasmon_eV": 8.64, "interband_onset_eV": null, "reflectance_percent": {"450 nm": 74, "550 nm": 76, "633 nm": 78, "650 nm": 78}, "permittivity_at_633_nm": {"ε1": -27, "ε2": 30}, "interband_ε2": {"0.5 eV": 235, "0.75 eV": 120, "1 eV": 82, "1.25 eV": 65, "1.5 eV": 48, "2 eV": 29, "3 eV": 15, "5 eV": 4.8}, "plasmonic_quality_−ε1/ε2_at_633_nm": 0.89, "colour_CIELAB": {"L*": 90, "a*": 1, "b*": 2, "C*": 2}, "sunlight_absorbed_by_an_opaque_piece_percent": 21, "daylight_through_a_10_nm_film_percent": 13, "width_of_hyperbolic_range_eV": 0.0, "absorption_of_a_small_sphere_in_water_um2_per_um3": {"400 to 700 nm": 8.1, "700 to 1350 nm": 1.8}, "mean_interband_ε2_from_800_to_2500_nm": 97}, "structure": {"cell": {"a": 8.126, "c": 3.82}, "sites": [["Mg", "2a", 0, 0, 0], ["Rh", "8h", 0.3298, 0.3298, 0], ["Rh", "8i", 0.3346, 0, 0]], "relaxed_in": "r²SCAN", "starting_structure": "a calculated one from the Open Quantum Materials Database"}, "ground_state": {"method": "r²SCAN", "program": "dft", "energy_above_hull_meV_per_atom": 78, "magnetic_order": "ferromagnetic", "kind_of_order_is_decided_in_this_method": false}, "notes_on_the_results": {"notes": ["The free electrons' plasma energy is 4.46 eV (4.3 across c and 4.7 along c). With the transitions between bands, the lowest plasmon lies at 8.64 eV, where the mean ε₁ rises through zero and ε₂, with the free electrons' part, is 1.6.", "The mean ε₂ of the transitions between bands is already over 1 at 0.3 eV, the lowest energy that is looked at, so no onset is given. A clear window, in which it stays under 1 just above the plasmon, is looked for only where the plasmon lies under 5 eV.", "At 633 nm, depending on the polarisation, it reflects 76% across c and 81% along c, a contrast of 5 points.", "The absorption of a small sphere of it in water has no strong, clear peak between 0.5 and 5 eV, but rises to 100 μm² per μm³ by 5 eV. The sphere's plasmon needs ε₁ near −3.5 and a small ε₂.", "The remaining notes are on the crystal's structure and ground state.", "The magnetic order is undecided, since the lowest states are too close to rank with confidence. DFT often gives a metal weak moments that the real one lacks, so this one's may not be real.", "The ground state leaves out spin–orbit coupling, which is strong on Rh, and can change or remove the moments, and with them the order and any gap."]}, "run_times": {"this_property": ["r²SCAN single point with independent-particle optics (9 atoms, 648 k-points, 161 bands, k·p interpolation between the k-points, spin-polarised): 3.0 min on 4 vCPUs (AMD EPYC)."]}}